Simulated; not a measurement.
{"material": "amorphous SiO₂/largely crystalline HfO₂ with an oxide layer of 75% Mg and 25% Pr", "family": "dipole layers between amorphous silica and largely crystalline hafnia", "design": {"dopant": "Mg", "codopant": "Pr", "share": 25}, "added_cations_1e14_per_cm2": {"Mg": 5.44, "Pr": 1.81}, "method": "Learned potentials made this structure. NEP89 quenched the two films, and PET-MAD relaxed them, and then, with every mass set to 25 u, melted the middle of the stack at 5000 K, held it at 3200 K for 4.5 ps, cooled it to 1400 K in 9 ps and then to 100 K, and relaxed it. r²SCAN in our DFT code at 500 eV (PAW, Γ point, dipole correction) then relaxed it for up to 12 steps, towards 0.12 eV/Å. Atoms tagged 0 stayed where the potentials put them, and those tagged 2 moved as one body. The undoped stacks' and crystalline oxides' values were calculated beforehand in our DFT code, with the same PAW files. A threshold shift is the vacuum step of a blank, which is the same stack with a layer of HfO₂, less this stack's. The learned potential is poor for open 4f shells, so it melted La in place of Pr, and only the DFT relaxation tells the two apart. There Pr is trivalent, with its 4f electrons held in the core, so their levels are left out of the gap.", "check_against_measurements": "This method missed its check: for six elements, differences between mean shifts were 0.32 V off, where 0.25 was allowed and predicting no change gives 0.44. That supports a large change's direction, and not its size. The other quantities are unchecked. No measured shift was compared for Pr.", "limits": "There is no silicon channel, gate metal or fixed charge, and the layer was put at the interface by hand. The potentials have no explicit long-range electrostatics. PET-MAD's energies favour large dipoles more than r²SCAN's do, so it probably exaggerates differences between layers. The slab's free faces can set its gap. The melt's height is fixed by an assumed volume for each oxide, which the added thickness mostly repeats.", "note": "This is one small glass. Its step scatters from glass to glass by 0.6 to 1.2 V, depending on the layer, so only the mean of many is a prediction. A state's shares are as our DFT code divides it among the atoms, and another division would give other shares.", "caution": "Some of these results are doubtful; see the notes after them.", "zero_of_the_shifts": "The blank only adds HfO₂ to HfO₂, which should shift nothing, yet its vacuum step lies 0.26 ± 0.05 V from that of the stack with no layer, for an unknown cause. So the zero of these shifts is unsure by about that much, and those from the blank were mostly more negative than the measured ones.", "threshold_shift_of_all_cells_V": {"mean": -0.412, "standard_error": 0.072, "cells": 128, "mean_from_the_stack_with_no_layer": -0.147}, "r2SCAN": {"vacuum_step_hafnia_less_silica_eV": 0.761, "slab_gap_eV": 2.874, "highest_filled_state_shares": {"O": 0.93, "Si": 0.0, "Hf": 0.07, "Mg": 0.0, "Pr": 0.0}, "lowest_empty_state_shares": {"O": 0.66, "Si": 0.23, "Hf": 0.0, "Mg": 0.1, "Pr": 0.01}, "threshold_shift_V": -1.677, "largest_force_left_eV_per_angstrom": 0.211, "dopants": {"Mg": {"effective_coordination_number": 4.1, "oxygen_bond_angstrom": 2.013, "share_of_its_oxygens_on_Si": 0.83, "share_of_its_oxygens_on_Hf": 0.3}, "Pr": {"effective_coordination_number": 5.09, "oxygen_bond_angstrom": 2.407, "share_of_its_oxygens_on_Si": 0.91, "share_of_its_oxygens_on_Hf": 0.18}}, "Si_O_Si_bridges": 38, "oxygens_on_one_Si": 20, "O_O_bonds": 0}, "structure_from_the_learned_potentials": {"cell_angstrom": [10.5, 10.5, 29.0], "elements": "O O O O O O O O O O Si O O Si O Si O Si Si Si O O Si O Si Si O O O O O O O O O Si Si Si Si O O O O Si Si Si Si O O O O O O Si O Si Si Si O Si Si O O O Si O O O O O O O O O Hf O O Hf O O O O Hf Hf O Hf Hf O O O O O O O Hf Hf Hf O O O Hf O O O O Hf O O O O O Hf Hf O O O O Hf O O O Hf Hf O O Hf Hf O O O Hf O Hf O O Hf Hf O Hf O Hf O O O Mg Pr O O O Mg Mg O Mg O O O Mg O Pr Mg O", "tags": "11111101011001100110110011000111111010000000110010101101010001010100000021221212222211112112111112211221111222121222221121212211222221111121221111111111111111111", "positions_angstrom": [[10.477, 7.426, 16.13], [2.503, 8.516, 12.125], [10.014, 10.116, 11.295], [1.769, 0.459, 10.068], [9.74, 4.963, 11.38], [9.38, 4.983, 15.554], [4.453, 9.65, 7.065], [0.011, 3.369, 13.784], [8.537, 1.467, 6.617], [8.208, 7.115, 10.655], [5.54, 3.597, 16.005], [7.376, 3.233, 5.304], [0.946, 4.693, 7.306], [3.739, 4.298, 11.525], [5.579, 0.041, 10.861], [6.876, 3.673, 9.227], [5.668, 2.308, 6.829], [6.093, 10.126, 12.465], [1.962, 2.106, 10.521], [7.638, 4.477, 6.345], [7.486, 4.65, 10.325], [6.95, 2.118, 9.794], [7.037, 1.801, 6.089], [3.736, 7.984, 9.124], [1.124, 2.127, 13.561], [0.052, 10.324, 9.846], [4.227, 7.091, 6.718], [0.634, 2.072, 6.897], [2.06, 8.692, 7.199], [7.179, 8.907, 12.313], [6.102, 4.206, 17.44], [3.813, 5.52, 10.367], [6.76, 0.83, 13.28], [1.158, 2.234, 11.907], [10.108, 8.243, 18.991], [10.15, 5.696, 7.329], [7.014, 7.394, 11.729], [1.544, 3.213, 7.635], [5.978, 0.838, 9.476], [6.539, 0.26, 5.712], [0.088, 8.867, 9.031], [5.784, 6.479, 8.694], [7.687, 3.846, 7.843], [4.573, 2.698, 7.955], [3.417, 8.508, 13.498], [4.689, 6.752, 9.852], [0.469, 8.68, 7.449], [9.09, 5.178, 6.204], [5.508, 7.477, 11.024], [5.279, 3.87, 8.869], [4.684, 9.526, 13.014], [10.352, 9.984, 6.673], [3.39, 2.808, 10.859], [9.732, 3.36, 15.269], [9.738, 0.863, 8.804], [0.188, 6.101, 15.256], [5.798, 6.813, 7.087], [8.853, 5.658, 10.295], [4.536, 1.378, 8.911], [9.944, 0.983, 7.203], [3.575, 8.362, 7.535], [7.043, 6.255, 12.843], [6.461, 5.6, 6.258], [2.363, 2.412, 14.548], [6.073, 9.755, 6.928], [0.652, 0.673, 14.032], [9.519, 5.755, 8.823], [6.605, 8.215, 6.776], [3.15, 3.108, 7.294], [6.627, 10.364, 8.344], [1.504, 2.949, 9.223], [10.481, 7.232, 6.932], [4.538, 1.483, 21.879], [9.922, 5.719, 20.095], [1.036, 8.204, 23.269], [1.034, 9.458, 21.685], [8.641, 0.577, 17.139], [6.285, 5.62, 22.168], [8.034, 8.293, 17.675], [1.038, 6.733, 21.881], [6.284, 4.245, 23.638], [8.032, 9.46, 21.686], [9.786, 5.622, 22.168], [4.538, 2.953, 23.27], [6.151, 9.786, 15.958], [4.214, 5.202, 18.73], [1.052, 4.685, 19.529], [3.752, 3.27, 18.372], [8.035, 6.736, 21.878], [1.099, 2.859, 18.73], [4.866, 9.824, 18.488], [1.039, 4.207, 21.689], [10.093, 0.434, 19.987], [6.433, 6.946, 16.009], [2.257, 3.329, 16.818], [1.089, 9.472, 19.538], [4.113, 1.268, 18.713], [2.788, 1.805, 23.696], [2.785, 4.246, 23.647], [2.545, 8.166, 19.736], [8.395, 7.174, 19.433], [9.781, 1.806, 23.696], [2.788, 7.057, 23.696], [5.885, 5.223, 19.973], [2.986, 1.365, 17.003], [9.65, 9.132, 16.894], [2.838, 5.437, 20.15], [6.285, 9.497, 23.644], [8.036, 1.488, 21.87], [4.536, 6.735, 21.877], [0.711, 10.262, 17.602], [9.783, 0.37, 22.169], [7.048, 3.682, 19.281], [6.284, 7.054, 23.695], [9.786, 7.056, 23.694], [4.542, 9.459, 21.683], [4.533, 4.208, 21.687], [2.785, 0.371, 22.168], [2.086, 5.112, 17.856], [8.031, 5.604, 18.383], [1.035, 1.483, 21.885], [4.477, 8.402, 19.816], [4.537, 8.204, 23.268], [8.814, 2.955, 18.926], [2.786, 9.497, 23.637], [8.036, 2.954, 23.265], [7.429, 0.652, 15.455], [5.912, 2.051, 19.394], [8.036, 4.212, 21.683], [6.29, 1.803, 23.693], [8.035, 8.205, 23.269], [9.784, 4.248, 23.64], [6.288, 0.368, 22.168], [1.459, 5.104, 15.375], [2.787, 0.427, 19.982], [6.084, 8.356, 17.306], [10.027, 1.574, 18.34], [0.149, 6.572, 13.696], [1.036, 2.956, 23.273], [4.54, 7.098, 18.13], [2.787, 5.618, 22.173], [9.781, 9.498, 23.641], [3.998, 7.033, 13.939], [6.495, 7.954, 19.649], [5.824, 6.428, 14.332], [7.22, 3.654, 12.911], [6.371, 4.514, 14.894], [8.385, 2.568, 14.928], [8.968, 9.651, 15.018], [3.109, 5.252, 14.387], [7.555, 5.47, 16.535], [5.153, 4.105, 12.245], [2.278, 0.462, 15.437], [2.564, 4.747, 12.536], [2.516, 9.212, 14.624], [4.004, 4.162, 15.835], [3.306, 9.52, 10.728], [0.173, 2.709, 16.398], [0.039, 9.048, 13.333], [0.628, 5.0, 12.634], [5.888, 2.049, 15.873]]}, "structure_after_r2SCAN": {"cell_angstrom": [10.5, 10.5, 29.0], "elements": "O O O O O O O O O O Si O O Si O Si O Si Si Si O O Si O Si Si O O O O O O O O O Si Si Si Si O O O O Si Si Si Si O O O O O O Si O Si Si Si O Si Si O O O Si O O O O O O O O O Hf O O Hf O O O O Hf Hf O Hf Hf O O O O O O O Hf Hf Hf O O O Hf O O O O Hf O O O O O Hf Hf O O O O Hf O O O Hf Hf O O Hf Hf O O O Hf O Hf O O Hf Hf O Hf O Hf O O O Mg Pr O O O Mg Mg O Mg O O O Mg O Pr Mg O", "tags": "11111101011001100110110011000111111010000000110010101101010001010100000021221212222211112112111112211221111222121222221121212211222221111121221111111111111111111", "positions_angstrom": [[10.267, 7.805, 15.922], [2.295, 8.696, 12.134], [9.955, 10.197, 11.256], [1.748, 0.489, 10.063], [9.586, 5.076, 11.424], [9.237, 5.311, 15.322], [4.453, 9.65, 7.065], [-0.09, 3.586, 13.605], [8.537, 1.467, 6.617], [8.1, 7.209, 10.548], [5.457, 3.931, 15.959], [7.376, 3.233, 5.304], [0.946, 4.693, 7.306], [3.64, 4.38, 11.437], [5.516, 0.049, 10.823], [6.876, 3.673, 9.227], [5.668, 2.308, 6.829], [5.99, 10.221, 12.459], [1.951, 2.129, 10.534], [7.638, 4.477, 6.345], [7.426, 4.707, 10.295], [6.954, 2.121, 9.786], [7.037, 1.801, 6.089], [3.736, 7.984, 9.124], [1.174, 2.455, 13.568], [0.081, 10.344, 9.837], [4.227, 7.091, 6.718], [0.634, 2.072, 6.897], [2.06, 8.692, 7.199], [7.09, 9.021, 12.29], [5.973, 4.59, 17.372], [3.789, 5.524, 10.225], [6.6, 1.002, 13.18], [1.165, 2.251, 11.916], [9.928, 8.798, 18.764], [10.15, 5.696, 7.329], [6.962, 7.52, 11.679], [1.544, 3.213, 7.635], [5.978, 0.838, 9.476], [6.539, 0.26, 5.712], [0.088, 8.867, 9.031], [5.784, 6.479, 8.694], [7.687, 3.846, 7.843], [4.573, 2.698, 7.955], [3.242, 8.592, 13.481], [4.672, 6.775, 9.823], [0.469, 8.68, 7.449], [9.09, 5.178, 6.204], [5.442, 7.541, 11.003], [5.279, 3.87, 8.869], [4.515, 9.612, 12.863], [10.352, 9.984, 6.673], [3.388, 2.837, 10.842], [9.619, 3.691, 15.055], [9.738, 0.863, 8.804], [-0.027, 6.511, 15.002], [5.798, 6.813, 7.087], [8.775, 5.748, 10.269], [4.536, 1.378, 8.911], [9.944, 0.983, 7.203], [3.575, 8.362, 7.535], [6.988, 6.392, 12.799], [6.461, 5.6, 6.258], [2.339, 3.17, 14.406], [6.073, 9.755, 6.928], [0.878, 1.012, 14.191], [9.519, 5.755, 8.823], [6.605, 8.215, 6.776], [3.15, 3.108, 7.294], [6.627, 10.364, 8.344], [1.504, 2.949, 9.223], [10.481, 7.232, 6.932], [4.364, 2.05, 21.583], [9.797, 6.251, 19.809], [0.862, 8.771, 22.973], [0.859, 10.025, 21.39], [8.501, 0.93, 16.972], [6.111, 6.187, 21.872], [7.86, 8.698, 17.434], [0.864, 7.3, 21.585], [6.11, 4.812, 23.343], [7.858, 10.027, 21.39], [9.611, 6.188, 21.873], [4.364, 3.52, 22.974], [5.978, 10.118, 15.699], [4.095, 5.621, 18.444], [0.921, 5.199, 19.241], [3.584, 3.662, 18.264], [7.861, 7.302, 21.583], [0.922, 3.335, 18.52], [4.724, 10.257, 18.27], [0.865, 4.774, 21.393], [9.932, 0.965, 19.699], [6.277, 7.28, 15.84], [2.154, 3.644, 16.663], [0.963, 9.986, 19.291], [4.057, 1.707, 18.57], [2.613, 2.372, 23.4], [2.611, 4.813, 23.351], [2.37, 8.661, 19.47], [8.234, 7.672, 19.212], [9.607, 2.373, 23.4], [2.614, 7.623, 23.401], [5.731, 5.741, 19.719], [2.928, 1.735, 16.842], [9.487, 9.536, 16.724], [2.692, 5.969, 19.842], [6.111, 10.063, 23.348], [7.862, 2.055, 21.574], [4.362, 7.302, 21.581], [0.662, 10.65, 17.278], [9.609, 0.937, 21.874], [6.947, 4.152, 19.232], [6.11, 7.621, 23.4], [9.612, 7.623, 23.399], [4.368, 10.026, 21.388], [4.359, 4.775, 21.392], [2.611, 0.937, 21.873], [1.962, 5.508, 17.539], [7.868, 6.087, 18.214], [0.861, 2.05, 21.59], [4.312, 8.823, 19.602], [4.363, 8.771, 22.972], [8.598, 3.467, 18.466], [2.612, 10.064, 23.342], [7.862, 3.521, 22.969], [7.283, 0.987, 15.313], [5.852, 2.483, 19.323], [7.862, 4.779, 21.387], [6.116, 2.37, 23.397], [7.861, 8.772, 22.974], [9.61, 4.815, 23.344], [6.114, 0.935, 21.872], [1.265, 5.564, 14.964], [2.609, 0.932, 19.713], [5.91, 8.727, 17.092], [9.84, 2.075, 18.076], [-0.192, 7.007, 13.457], [0.862, 3.523, 22.977], [4.35, 7.546, 17.893], [2.612, 6.185, 21.877], [9.607, 10.064, 23.345], [3.837, 7.116, 13.792], [6.314, 8.408, 19.41], [5.652, 6.601, 14.231], [7.168, 3.97, 12.846], [6.312, 4.788, 14.836], [8.266, 2.883, 14.738], [8.859, 10.072, 14.828], [2.99, 5.19, 14.153], [7.44, 5.836, 16.389], [4.982, 4.294, 12.298], [2.023, 0.382, 15.773], [2.375, 4.922, 12.258], [2.418, 9.295, 14.66], [3.947, 4.557, 15.81], [3.463, 9.592, 10.909], [0.062, 3.064, 16.186], [0.046, 9.406, 13.326], [0.525, 5.354, 12.618], [5.793, 2.38, 15.859]]}, "notes_on_the_results": {"known_limit": "Where our DFT code holds a lanthanide's 4f shell in the core, it uses pslibrary's PAW files with an added f projector. That projector was set by agreement with VASP, so a repeat in VASP isn't wholly independent. "}, "run_times": ["melt and quench of 2 cells with the learned potential PET-MAD, 64 runs (161 atoms): 2,188 to 4,863 s each on 4 vCPUs (AMD EPYC, Intel Xeon).", "r²SCAN relaxation in our DFT code, 128 runs (161 atoms): 121 to 919 s each on 16 vCPUs (AMD EPYC, Intel Xeon).", "HSE06 single point in our DFT code, 4 runs (161 atoms): 596 to 662 s each on 16 vCPUs (AMD EPYC)."]}